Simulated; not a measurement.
{"formula": "Au2SbTe", "space_group": "R3m", "property": "electric field gradients and quadrupole couplings", "method": {"name": "r²SCAN", "program": "dft", "known_error": "These runs use's own PAW data, which differ from the ground state's."}, "notes": ["The gradients are for atoms at rest. Vzz is the tensor's principal value of largest size. A coupling is the size of eQVzz/h, for the isotope's tabulated quadrupole moment Q (Stone, IAEA, INDC(NDS)-0833, 2021). A site's number counts its element's sites in the structure's order.", "Spin–orbit coupling is left out, which can move the gradients at and beside Au, Sb and Te. In our tests it moved some heavy elements' by next to nothing, and Bi's in Bi₂Se₃ by over half."], "caution": "Some of these results are doubtful; see the notes after them.", "structure": {"cell": {"a": 4.165, "c": 19.111}, "sites": [["Au", "3a", 0, 0, 0], ["Au", "3a", 0, 0, 0.2583], ["Sb", "3a", 0, 0, 0.5224], ["Te", "3a", 0, 0, 0.7426]], "relaxed_in": "r²SCAN", "starting_structure": "a calculated one from the Alexandria database"}, "values": {"sites": {"Au1": {"Vzz_1e21_V_per_m2": 4.38, "asymmetry": 0.0, "Vzz_axis": "along c", "isotope": "197Au", "quadrupole_coupling_size_MHz": 58.0, "highest_NQR_line_MHz": 29.0}, "Au2": {"Vzz_1e21_V_per_m2": 9.37, "asymmetry": 0.0, "Vzz_axis": "along c", "isotope": "197Au", "quadrupole_coupling_size_MHz": 124, "highest_NQR_line_MHz": 62.0}, "Sb": {"Vzz_1e21_V_per_m2": 4.21, "asymmetry": 0.0, "isotope": "121Sb", "quadrupole_coupling_size_MHz": 55.2, "highest_NQR_line_MHz": 16.6}, "Te": {"Vzz_1e21_V_per_m2": 11.7, "asymmetry": 0.0}}}, "ground_state": {"method": "r²SCAN", "program": "dft", "energy_above_hull_meV_per_atom": 76, "magnetic_order": "none"}, "notes_on_the_results": {"notes": ["By Löwdin's projections in the DFT code, Au1's d orbitals hold 9.68 electrons, and dxy + dx²−y² − (dxz + dyz)/2 − dz² is −0.02, with z along the axis of Vzz; Au2's d orbitals hold 9.63 electrons, and dxy + dx²−y² − (dxz + dyz)/2 − dz² is −0.05, with z along the axis of Vzz. These counts move charge from anions to cations, so they compare only between sites with like neighbours, and to about 0.03 electron. A positive imbalance makes Vzz more positive, but uneven p orbitals, which aren't counted, often outweigh it.", "The gradient at Au1 and Au2 is less sure than the known error says. Those of linear gold(I) were 11 to 38% too small, and those of square-planar gold(III) up to 1.9 mm/s off, most of all where the measured one is near zero.", "At Sb and Te, a coarser mesh of k-points may change the gradient by up to a quarter, or by 0.04 × 10²¹ V/m² where it is small."]}, "run_times": {"this_property": ["r²SCAN single point with electric field gradients (4 atoms, 10,976 k-points): 4.0 min on 4 vCPUs (Intel Xeon).", "r²SCAN single point with electric field gradients on a coarser k-mesh as a check (4 atoms, 5,324 k-points): 38 s on 4 vCPUs (Intel Xeon).", "r²SCAN single point (4 atoms, 2,560 k-points): 38 s on 4 vCPUs (AMD EPYC).", "Together these used 21 vCPU-minutes."]}}